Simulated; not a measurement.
{"formula": "Ti2Ru4Ga3", "space_group": "P-3m1", "property": "plasma frequency and Fermi velocity", "method": {"name": "r²SCAN", "program": "The DFT code and BoltzTraP2 26.3.1", "known_error": "In our tests on 28 metals, its plasma frequencies missed the measured ones by 13% in the median and were mostly too high, most of all in the magnets Fe and FeSn, at 1.7 and 2.6 times the measured."}, "notes": ["BoltzTraP2 interpolated the bands from 564 irreducible k-points. The sums over the Fermi surface are at 300 K, without spin–orbit coupling. The plasma frequency is Drude's, unscreened. All electrons are taken to have one mean free path λ, which isn't calculated. Correlations that make electrons heavier are left out."], "structure": {"cell": {"a": 4.276, "c": 7.985}, "sites": [["Ti", "2d", "1/3", "2/3", 0.2136], ["Ru", "2c", 0, 0, 0.3361], ["Ru", "2d", "1/3", "2/3", 0.8919], ["Ga", "1a", 0, 0, 0], ["Ga", "2d", "1/3", "2/3", 0.5666]], "relaxed_in": "r²SCAN", "starting_structure": "a calculated one from the Alexandria database"}, "values": {"plasma_frequency_eV": 2.67, "rms_fermi_velocity_1e5_m_per_s": 3.94, "resistivity_times_mean_free_path_1e-16_ohm_m2": 28.8, "lowest_plasma_frequency_eV": 2.61, "highest_plasma_frequency_eV": 2.78, "resistivity_times_mean_free_path_along_best_axis_1e-16_ohm_m2": 25.5, "resistivity_times_mean_free_path_along_worst_axis_1e-16_ohm_m2": 30.7}, "ground_state": {"method": "r²SCAN", "program": "dft", "energy_above_hull_meV_per_atom": 53, "magnetic_order": "none"}, "notes_on_the_results": {"notes": ["The plasma frequency is 2.61 eV in the ab plane and 2.78 along c, with a root mean square of 2.67. On their own k-mesh, these sums have 0.25 states per eV and atom at the Fermi level.", "The resistivity times λ is 30.7 × 10⁻¹⁶ Ω m² in the ab plane and 25.5 along c, with a harmonic mean of 28.8."]}, "run_times": {"this_property": ["r²SCAN single point with band energies (9 atoms, 405 k-points, bands at 84 k-points): 15 s on 4 vCPUs (AMD EPYC).", "r²SCAN single point with band energies, 4 runs (9 atoms, 405 k-points): from 10 s (bands at 202 k-points) to 14 s (bands at 320 k-points) on 16 vCPUs (AMD EPYC), summing to 49 s.", "BoltzTraP2, band interpolation and Boltzmann transport, 3 runs (9 atoms, 5 bands): from 4 s (84 irreducible k-points) to 5 s (564 irreducible k-points) on 4 vCPUs (AMD EPYC), summing to 13 s.", "Together these used 15 vCPU-minutes."]}}